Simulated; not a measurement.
{"formula": "Sc8PdAg2", "space_group": "C2/m", "property": "plasma frequency and Fermi velocity", "method": {"name": "r²SCAN", "program": "The DFT code and BoltzTraP2 26.3.1", "known_error": "In our tests on 28 metals, its plasma frequencies missed the measured ones by 13% in the median and were mostly too high, most of all in the magnets Fe and FeSn, at 1.7 and 2.6 times the measured."}, "notes": ["BoltzTraP2 interpolated the bands from 2380 irreducible k-points. The sums over the Fermi surface are at 300 K, without spin–orbit coupling. The plasma frequency is Drude's, unscreened. All electrons are taken to have one mean free path λ, which isn't calculated. Correlations that make electrons heavier are left out.", "These are the figures of the magnetic order that is given, and can change much with that order."], "caution": "The crystal's structure or ground state is in some doubt; see the notes after the results.", "values": {"plasma_frequency_eV": 1.23, "rms_fermi_velocity_1e5_m_per_s": 1.56, "resistivity_times_mean_free_path_1e-16_ohm_m2": 54.7, "lowest_plasma_frequency_eV": 0.92, "highest_plasma_frequency_eV": 1.4, "resistivity_times_mean_free_path_along_best_axis_1e-16_ohm_m2": 41.9, "resistivity_times_mean_free_path_along_worst_axis_1e-16_ohm_m2": 84.5}, "structure": {"cell": {"a": 16.125, "b": 4.875, "c": 6.452, "beta": 108.73}, "sites": [["Sc", "4i", 0.0927, 0, 0.444], ["Sc", "4i", 0.1634, 0, 0.9649], ["Sc", "4i", 0.3042, 0, 0.7031], ["Sc", "4i", 0.4746, 0, 0.2208], ["Pd", "2a", 0, 0, 0], ["Ag", "4i", 0.3175, 0, 0.2954]], "relaxed_in": "r²SCAN", "starting_structure": "a calculated one from the Alexandria database"}, "ground_state": {"method": "r²SCAN", "program": "dft", "energy_above_hull_meV_per_atom": 58, "magnetic_order": "antiferromagnetic", "kind_of_order_is_decided_in_this_method": false}, "notes_on_the_results": {"notes": ["The plasma frequency is 1.40 eV along b, 1.30 at 4° from c and 0.92 at 4° from the normal to the bc plane, with a root mean square of 1.23. On their own k-mesh, these sums have 0.51 states per eV and atom at the Fermi level.", "The resistivity times λ is 41.9 × 10⁻¹⁶ Ω m² along b, 52.2 at 9° from c and 84.5 at 9° from the normal to the bc plane, with a harmonic mean of 54.7.", "The remaining notes are on the crystal's structure and ground state.", "The magnetic order is undecided, since the lowest states are too close to rank with confidence. DFT often gives a metal weak moments that the real one lacks, so this one's may not be real."]}, "run_times": {"this_property": ["r²SCAN single point with band energies, 14 runs (22 atoms, 192 k-points, spin-polarised): from 72 s (bands at 46 k-points) to 4.3 min (bands at 450 k-points) on 16 vCPUs (AMD EPYC), summing to 46 min.", "BoltzTraP2, band interpolation and Boltzmann transport, 5 runs (22 atoms): from 4 s (30 bands, 46 irreducible k-points) to 46 s (32 bands, 2,380 irreducible k-points) on 4 vCPUs (AMD EPYC), summing to 75 s.", "Together these used 12 vCPU-hours."]}}